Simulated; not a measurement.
{"formula": "Zr3MnN", "space_group": "Cmcm", "property": "plasma frequency and Fermi velocity", "method": {"name": "r²SCAN", "program": "The DFT code and BoltzTraP2 26.3.1", "known_error": "In our tests on 28 metals, its plasma frequencies missed the measured ones by 13% in the median and were mostly too high, most of all in the magnets Fe and FeSn, at 1.7 and 2.6 times the measured."}, "notes": ["BoltzTraP2 interpolated the bands from 551 irreducible k-points. The sums over the Fermi surface are at 300 K, without spin–orbit coupling. The plasma frequency is Drude's, unscreened. All electrons are taken to have one mean free path λ, which isn't calculated. Correlations that make electrons heavier are left out.", "These are the figures of the magnetic order that is given, and can change much with that order.", "The remaining notes are on the crystal's structure and ground state.", "r²SCAN can give a metal moments that are too large, or that the real one lacks, and can choose the wrong order."], "structure": {"cell": {"a": 3.296, "b": 11.748, "c": 8.932}, "sites": [["Zr", "4c", 0, 0.0472, 0.25], ["Zr", "8f", 0, 0.3721, 0.0485], ["Mn", "4c", 0, 0.7442, 0.25], ["N", "4a", 0, 0, 0]], "relaxed_in": "r²SCAN", "starting_structure": "a calculated one from the Alexandria database"}, "values": {"plasma_frequency_eV": 2.55, "rms_fermi_velocity_1e5_m_per_s": 2.48, "resistivity_times_mean_free_path_1e-16_ohm_m2": 20.4, "lowest_plasma_frequency_eV": 1.73, "highest_plasma_frequency_eV": 3.66, "resistivity_times_mean_free_path_along_best_axis_1e-16_ohm_m2": 11.2, "resistivity_times_mean_free_path_along_worst_axis_1e-16_ohm_m2": 37.8}, "ground_state": {"method": "r²SCAN", "program": "dft", "energy_above_hull_meV_per_atom": 30, "magnetic_order": "antiferromagnetic"}, "notes_on_the_results": {"notes": ["The plasma frequency is 3.66 eV along a, 1.78 along b and 1.73 along c, with a root mean square of 2.55. On their own k-mesh, these sums have 0.70 states per eV and atom at the Fermi level.", "The resistivity times λ is 11.2 × 10⁻¹⁶ Ω m² along a, 32.1 along b and 37.8 along c, with a harmonic mean of 20.4."]}, "run_times": {"this_property": ["r²SCAN single point with band energies, 5 runs (10 atoms, 640 k-points, spin-polarised): from 33 s (bands at 88 k-points) to 74 s (bands at 320 k-points) on 16 vCPUs (AMD EPYC), summing to 4.5 min.", "BoltzTraP2, band interpolation and Boltzmann transport, 3 runs (10 atoms): from 4 s (18 bands, 88 irreducible k-points) to 8 s (18 bands, 551 irreducible k-points) on 4 vCPUs (Intel Xeon), summing to 18 s.", "Together these used 74 vCPU-minutes."]}}